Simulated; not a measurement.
{"series": "X• + H₂ → X–H + H (X is the site's own atom), at the dangling bond that H180 leaves in a stack of Si₃N₄ on the polar faces of Al₀.₂₅Ga₀.₇₅N, and in stacks of the same bonding, by the channel's share of Al", "what_changes": "the channel's share of Al", "about": "These values are gathered from the members' own records, and the series may have further members that aren't given here. A pair of members is compared in the methods that have both. The methods disagree on it if two put it in opposite orders, each by more than any stated margin, and it's otherwise too close to tell if one is within that margin. Signs are counted likewise. A percentage is null where the mean size is within the margin. Agreement between methods doesn't show that they're right.", "quantities": [{"quantity": "the barrier from the start, in eV", "methods_and_checks": ["Plane-wave PAW DFT, with waves that fade out about a cutoff of 510 eV and end at 561, the one k-point (¼, ¼, ¼) and 0.01 eV of Gaussian smearing. A learned potential proposed each route, and r²SCAN and HSE06 each relaxed its ends and its elastic band, unless a member's note says otherwise. The other hybrids are single points on HSE06's path, and the other functionals on r²SCAN's. Each member has its own lowest route, so the partner atoms can differ, as well as what the series changes. A route has a start and an end. Each is this route's own local minimum, with the reactants or the products side by side, and their lowest form can lie well under it. A site alone was relaxed once from the clean stack's structure, with no search for lower forms. Against 10 measured activation energies of H₂'s reaction with dangling bonds and of the H's loss, with zero-point terms, HSE06 was 0.35 eV off on average (16% of their size). That missed our marks, but beat predicting no change between like cases. The others' mean misses were: HISS 0.36 eV (17%), r²SCAN 0.39 eV (18%). At the Si and Ge of a channel, its barriers counted from H₂ in the gas were on average 0.33 eV too low (21%), and its energies to free an H atom 0.48 eV too high (18%). Some of the measured barriers count from H₂ dissolved in the oxide, which could move that first error by 0.1 eV (6%) either way. Those are all in Si, SiGe, SiC or SiO₂, and no other material's, passivant's or step's energy was checked."], "members": [{"member": "0%: a dangling bond on N, backed by two Si, with GaN", "HSE06": 0.08, "HISS": 0.17, "LC-ωPBE": 0.17, "r²SCAN": 0.06, "r²SCAN+rVV10": 0.06, "RPBE": 0.02}, {"member": "25%: a dangling bond on N, backed by two Si, with Al₀.₂₅Ga₀.₇₅N", "HSE06": 0.07, "HISS": 0.17, "LC-ωPBE": 0.17, "r²SCAN": 0.06, "r²SCAN+rVV10": 0.06, "RPBE": 0.01}], "agreement": {"margin": 0.05, "all methods": {"on_each_member's_sign": {"agree": 0, "disagree": 0, "too_close_to_tell": 2}, "on_each_pair's_order": {"agree": 0, "disagree": 0, "too_close_to_tell": 1}}, "HISS against HSE06": {"on_each_member's_sign": {"agree": 2, "disagree": 0}, "on_each_pair's_order": {"agree": 0, "disagree": 0, "too_close_to_tell": 1}, "mean_difference": 0.095, "mean_absolute_difference_as_percent_of_the_mean_size": 126.7, "mean_absolute_difference_in_changes_between_members_as_percent_of_their_mean_size": null}, "LC-ωPBE against HSE06": {"on_each_member's_sign": {"agree": 2, "disagree": 0}, "on_each_pair's_order": {"agree": 0, "disagree": 0, "too_close_to_tell": 1}, "mean_difference": 0.095, "mean_absolute_difference_as_percent_of_the_mean_size": 126.7, "mean_absolute_difference_in_changes_between_members_as_percent_of_their_mean_size": null}, "r²SCAN against HSE06": {"on_each_member's_sign": {"agree": 2, "disagree": 0}, "on_each_pair's_order": {"agree": 0, "disagree": 0, "too_close_to_tell": 1}, "mean_difference": -0.015, "mean_absolute_difference_as_percent_of_the_mean_size": 20.0, "mean_absolute_difference_in_changes_between_members_as_percent_of_their_mean_size": null}, "r²SCAN+rVV10 against HSE06": {"on_each_member's_sign": {"agree": 2, "disagree": 0}, "on_each_pair's_order": {"agree": 0, "disagree": 0, "too_close_to_tell": 1}, "mean_difference": -0.015, "mean_absolute_difference_as_percent_of_the_mean_size": 20.0, "mean_absolute_difference_in_changes_between_members_as_percent_of_their_mean_size": null}, "RPBE against HSE06": {"on_each_member's_sign": {"agree": 0, "disagree": 0, "too_close_to_tell": 2}, "on_each_pair's_order": {"agree": 0, "disagree": 0, "too_close_to_tell": 1}, "mean_difference": -0.06, "mean_absolute_difference_as_percent_of_the_mean_size": 80.0, "mean_absolute_difference_in_changes_between_members_as_percent_of_their_mean_size": null}}}, {"quantity": "the reverse barrier, in eV", "methods_and_checks": ["Plane-wave PAW DFT, with waves that fade out about a cutoff of 510 eV and end at 561, the one k-point (¼, ¼, ¼) and 0.01 eV of Gaussian smearing. A learned potential proposed each route, and r²SCAN and HSE06 each relaxed its ends and its elastic band, unless a member's note says otherwise. The other hybrids are single points on HSE06's path, and the other functionals on r²SCAN's. Each member has its own lowest route, so the partner atoms can differ, as well as what the series changes. A route has a start and an end. Each is this route's own local minimum, with the reactants or the products side by side, and their lowest form can lie well under it. A site alone was relaxed once from the clean stack's structure, with no search for lower forms. Against 10 measured activation energies of H₂'s reaction with dangling bonds and of the H's loss, with zero-point terms, HSE06 was 0.35 eV off on average (16% of their size). That missed our marks, but beat predicting no change between like cases. The others' mean misses were: HISS 0.36 eV (17%), r²SCAN 0.39 eV (18%). At the Si and Ge of a channel, its barriers counted from H₂ in the gas were on average 0.33 eV too low (21%), and its energies to free an H atom 0.48 eV too high (18%). Some of the measured barriers count from H₂ dissolved in the oxide, which could move that first error by 0.1 eV (6%) either way. Those are all in Si, SiGe, SiC or SiO₂, and no other material's, passivant's or step's energy was checked."], "members": [{"member": "0%: a dangling bond on N, backed by two Si, with GaN", "HSE06": 0.58, "HISS": 0.68, "LC-ωPBE": 0.77, "r²SCAN": 0.46, "r²SCAN+rVV10": 0.48, "RPBE": 0.33}, {"member": "25%: a dangling bond on N, backed by two Si, with Al₀.₂₅Ga₀.₇₅N", "HSE06": 0.52, "HISS": 0.62, "LC-ωPBE": 0.7, "r²SCAN": 0.4, "r²SCAN+rVV10": 0.42, "RPBE": 0.26}], "agreement": {"margin": 0.05, "all methods": {"on_each_member's_sign": {"agree": 2, "disagree": 0}, "on_each_pair's_order": {"agree": 1, "disagree": 0}}, "HISS against HSE06": {"on_each_member's_sign": {"agree": 2, "disagree": 0}, "on_each_pair's_order": {"agree": 1, "disagree": 0}, "mean_difference": 0.1, "mean_absolute_difference_as_percent_of_the_mean_size": 18.2, "mean_absolute_difference_in_changes_between_members_as_percent_of_their_mean_size": 0.0}, "LC-ωPBE against HSE06": {"on_each_member's_sign": {"agree": 2, "disagree": 0}, "on_each_pair's_order": {"agree": 1, "disagree": 0}, "mean_difference": 0.185, "mean_absolute_difference_as_percent_of_the_mean_size": 33.6, "mean_absolute_difference_in_changes_between_members_as_percent_of_their_mean_size": 16.7}, "r²SCAN against HSE06": {"on_each_member's_sign": {"agree": 2, "disagree": 0}, "on_each_pair's_order": {"agree": 1, "disagree": 0}, "mean_difference": -0.12, "mean_absolute_difference_as_percent_of_the_mean_size": 21.8, "mean_absolute_difference_in_changes_between_members_as_percent_of_their_mean_size": 0.0}, "r²SCAN+rVV10 against HSE06": {"on_each_member's_sign": {"agree": 2, "disagree": 0}, "on_each_pair's_order": {"agree": 1, "disagree": 0}, "mean_difference": -0.1, "mean_absolute_difference_as_percent_of_the_mean_size": 18.2, "mean_absolute_difference_in_changes_between_members_as_percent_of_their_mean_size": 0.0}, "RPBE against HSE06": {"on_each_member's_sign": {"agree": 2, "disagree": 0}, "on_each_pair's_order": {"agree": 1, "disagree": 0}, "mean_difference": -0.255, "mean_absolute_difference_as_percent_of_the_mean_size": 46.4, "mean_absolute_difference_in_changes_between_members_as_percent_of_their_mean_size": 16.7}}}, {"quantity": "the reaction energy, in eV", "methods_and_checks": ["Plane-wave PAW DFT, with waves that fade out about a cutoff of 510 eV and end at 561, the one k-point (¼, ¼, ¼) and 0.01 eV of Gaussian smearing. A learned potential proposed each route, and r²SCAN and HSE06 each relaxed its ends and its elastic band, unless a member's note says otherwise. The other hybrids are single points on HSE06's path, and the other functionals on r²SCAN's. Each member has its own lowest route, so the partner atoms can differ, as well as what the series changes. A route has a start and an end. Each is this route's own local minimum, with the reactants or the products side by side, and their lowest form can lie well under it. A site alone was relaxed once from the clean stack's structure, with no search for lower forms. Against 10 measured activation energies of H₂'s reaction with dangling bonds and of the H's loss, with zero-point terms, HSE06 was 0.35 eV off on average (16% of their size). That missed our marks, but beat predicting no change between like cases. The others' mean misses were: HISS 0.36 eV (17%), r²SCAN 0.39 eV (18%). At the Si and Ge of a channel, its barriers counted from H₂ in the gas were on average 0.33 eV too low (21%), and its energies to free an H atom 0.48 eV too high (18%). Some of the measured barriers count from H₂ dissolved in the oxide, which could move that first error by 0.1 eV (6%) either way. Those are all in Si, SiGe, SiC or SiO₂, and no other material's, passivant's or step's energy was checked."], "members": [{"member": "0%: a dangling bond on N, backed by two Si, with GaN", "HSE06": -0.5, "HISS": -0.51, "LC-ωPBE": -0.59, "r²SCAN": -0.4, "r²SCAN+rVV10": -0.42, "RPBE": -0.31}, {"member": "25%: a dangling bond on N, backed by two Si, with Al₀.₂₅Ga₀.₇₅N", "HSE06": -0.44, "HISS": -0.45, "LC-ωPBE": -0.53, "r²SCAN": -0.34, "r²SCAN+rVV10": -0.36, "RPBE": -0.25}], "agreement": {"margin": 0.05, "all methods": {"on_each_member's_sign": {"agree": 2, "disagree": 0}, "on_each_pair's_order": {"agree": 1, "disagree": 0}}, "HISS against HSE06": {"on_each_member's_sign": {"agree": 2, "disagree": 0}, "on_each_pair's_order": {"agree": 1, "disagree": 0}, "mean_difference": -0.01, "mean_absolute_difference_as_percent_of_the_mean_size": 2.1, "mean_absolute_difference_in_changes_between_members_as_percent_of_their_mean_size": 0.0}, "LC-ωPBE against HSE06": {"on_each_member's_sign": {"agree": 2, "disagree": 0}, "on_each_pair's_order": {"agree": 1, "disagree": 0}, "mean_difference": -0.09, "mean_absolute_difference_as_percent_of_the_mean_size": 19.1, "mean_absolute_difference_in_changes_between_members_as_percent_of_their_mean_size": 0.0}, "r²SCAN against HSE06": {"on_each_member's_sign": {"agree": 2, "disagree": 0}, "on_each_pair's_order": {"agree": 1, "disagree": 0}, "mean_difference": 0.1, "mean_absolute_difference_as_percent_of_the_mean_size": 21.3, "mean_absolute_difference_in_changes_between_members_as_percent_of_their_mean_size": 0.0}, "r²SCAN+rVV10 against HSE06": {"on_each_member's_sign": {"agree": 2, "disagree": 0}, "on_each_pair's_order": {"agree": 1, "disagree": 0}, "mean_difference": 0.08, "mean_absolute_difference_as_percent_of_the_mean_size": 17.0, "mean_absolute_difference_in_changes_between_members_as_percent_of_their_mean_size": 0.0}, "RPBE against HSE06": {"on_each_member's_sign": {"agree": 2, "disagree": 0}, "on_each_pair's_order": {"agree": 1, "disagree": 0}, "mean_difference": 0.19, "mean_absolute_difference_as_percent_of_the_mean_size": 40.4, "mean_absolute_difference_in_changes_between_members_as_percent_of_their_mean_size": 0.0}}}, {"quantity": "the top's height over the separated reactants, with the site neutral, any molecule in the gas and any carrier at the band edge of the material that each member names, in eV", "methods_and_checks": ["Plane-wave PAW DFT, with waves that fade out about a cutoff of 510 eV and end at 561, the one k-point (¼, ¼, ¼) and 0.01 eV of Gaussian smearing. A learned potential proposed each route, and r²SCAN and HSE06 each relaxed its ends and its elastic band, unless a member's note says otherwise. The other hybrids are single points on HSE06's path, and the other functionals on r²SCAN's. Each member has its own lowest route, so the partner atoms can differ, as well as what the series changes. A route has a start and an end. Each is this route's own local minimum, with the reactants or the products side by side, and their lowest form can lie well under it. A site alone was relaxed once from the clean stack's structure, with no search for lower forms. Against 10 measured activation energies of H₂'s reaction with dangling bonds and of the H's loss, with zero-point terms, HSE06 was 0.35 eV off on average (16% of their size). That missed our marks, but beat predicting no change between like cases. The others' mean misses were: HISS 0.36 eV (17%), r²SCAN 0.39 eV (18%). At the Si and Ge of a channel, its barriers counted from H₂ in the gas were on average 0.33 eV too low (21%), and its energies to free an H atom 0.48 eV too high (18%). Some of the measured barriers count from H₂ dissolved in the oxide, which could move that first error by 0.1 eV (6%) either way. Those are all in Si, SiGe, SiC or SiO₂, and no other material's, passivant's or step's energy was checked."], "members": [{"member": "0%: a dangling bond on N, backed by two Si, with GaN", "HSE06": 0.55, "HISS": 0.57, "LC-ωPBE": 0.6, "r²SCAN": 0.48, "r²SCAN+rVV10": 0.36, "RPBE": 0.86}, {"member": "25%: a dangling bond on N, backed by two Si, with Al₀.₂₅Ga₀.₇₅N", "HSE06": 0.55, "HISS": 0.58, "LC-ωPBE": 0.6, "r²SCAN": 0.48, "r²SCAN+rVV10": 0.35, "RPBE": 0.85}], "agreement": {"margin": 0.05, "all methods": {"on_each_member's_sign": {"agree": 2, "disagree": 0}, "on_each_pair's_order": {"agree": 0, "disagree": 0, "too_close_to_tell": 1}}, "HISS against HSE06": {"on_each_member's_sign": {"agree": 2, "disagree": 0}, "on_each_pair's_order": {"agree": 0, "disagree": 0, "too_close_to_tell": 1}, "mean_difference": 0.025, "mean_absolute_difference_as_percent_of_the_mean_size": 4.5, "mean_absolute_difference_in_changes_between_members_as_percent_of_their_mean_size": null}, "LC-ωPBE against HSE06": {"on_each_member's_sign": {"agree": 2, "disagree": 0}, "on_each_pair's_order": {"agree": 0, "disagree": 0, "too_close_to_tell": 1}, "mean_difference": 0.05, "mean_absolute_difference_as_percent_of_the_mean_size": 9.1, "mean_absolute_difference_in_changes_between_members_as_percent_of_their_mean_size": null}, "r²SCAN against HSE06": {"on_each_member's_sign": {"agree": 2, "disagree": 0}, "on_each_pair's_order": {"agree": 0, "disagree": 0, "too_close_to_tell": 1}, "mean_difference": -0.07, "mean_absolute_difference_as_percent_of_the_mean_size": 12.7, "mean_absolute_difference_in_changes_between_members_as_percent_of_their_mean_size": null}, "r²SCAN+rVV10 against HSE06": {"on_each_member's_sign": {"agree": 2, "disagree": 0}, "on_each_pair's_order": {"agree": 0, "disagree": 0, "too_close_to_tell": 1}, "mean_difference": -0.195, "mean_absolute_difference_as_percent_of_the_mean_size": 35.5, "mean_absolute_difference_in_changes_between_members_as_percent_of_their_mean_size": null}, "RPBE against HSE06": {"on_each_member's_sign": {"agree": 2, "disagree": 0}, "on_each_pair's_order": {"agree": 0, "disagree": 0, "too_close_to_tell": 1}, "mean_difference": 0.305, "mean_absolute_difference_as_percent_of_the_mean_size": 55.5, "mean_absolute_difference_in_changes_between_members_as_percent_of_their_mean_size": null}}}, {"quantity": "the reaction energy between the separated reactants and products, in eV", "methods_and_checks": ["Plane-wave PAW DFT, with waves that fade out about a cutoff of 510 eV and end at 561, the one k-point (¼, ¼, ¼) and 0.01 eV of Gaussian smearing. A learned potential proposed each route, and r²SCAN and HSE06 each relaxed its ends and its elastic band, unless a member's note says otherwise. The other hybrids are single points on HSE06's path, and the other functionals on r²SCAN's. Each member has its own lowest route, so the partner atoms can differ, as well as what the series changes. A route has a start and an end. Each is this route's own local minimum, with the reactants or the products side by side, and their lowest form can lie well under it. A site alone was relaxed once from the clean stack's structure, with no search for lower forms. Against 10 measured activation energies of H₂'s reaction with dangling bonds and of the H's loss, with zero-point terms, HSE06 was 0.35 eV off on average (16% of their size). That missed our marks, but beat predicting no change between like cases. The others' mean misses were: HISS 0.36 eV (17%), r²SCAN 0.39 eV (18%). At the Si and Ge of a channel, its barriers counted from H₂ in the gas were on average 0.33 eV too low (21%), and its energies to free an H atom 0.48 eV too high (18%). Some of the measured barriers count from H₂ dissolved in the oxide, which could move that first error by 0.1 eV (6%) either way. Those are all in Si, SiGe, SiC or SiO₂, and no other material's, passivant's or step's energy was checked."], "members": [{"member": "0%: a dangling bond on N, backed by two Si, with GaN", "HSE06": -0.22, "HISS": -0.28, "LC-ωPBE": -0.35, "r²SCAN": 0.02, "r²SCAN+rVV10": -0.03, "RPBE": 0.18}, {"member": "25%: a dangling bond on N, backed by two Si, with Al₀.₂₅Ga₀.₇₅N", "HSE06": -0.21, "HISS": -0.28, "LC-ωPBE": -0.35, "r²SCAN": 0.02, "r²SCAN+rVV10": -0.03, "RPBE": 0.18}], "agreement": {"margin": 0.05, "all methods": {"on_each_member's_sign": {"agree": 0, "disagree": 2}, "on_each_pair's_order": {"agree": 0, "disagree": 0, "too_close_to_tell": 1}}, "HISS against HSE06": {"on_each_member's_sign": {"agree": 2, "disagree": 0}, "on_each_pair's_order": {"agree": 0, "disagree": 0, "too_close_to_tell": 1}, "mean_difference": -0.065, "mean_absolute_difference_as_percent_of_the_mean_size": 30.2, "mean_absolute_difference_in_changes_between_members_as_percent_of_their_mean_size": null}, "LC-ωPBE against HSE06": {"on_each_member's_sign": {"agree": 2, "disagree": 0}, "on_each_pair's_order": {"agree": 0, "disagree": 0, "too_close_to_tell": 1}, "mean_difference": -0.135, "mean_absolute_difference_as_percent_of_the_mean_size": 62.8, "mean_absolute_difference_in_changes_between_members_as_percent_of_their_mean_size": null}, "r²SCAN against HSE06": {"on_each_member's_sign": {"agree": 0, "disagree": 0, "too_close_to_tell": 2}, "on_each_pair's_order": {"agree": 0, "disagree": 0, "too_close_to_tell": 1}, "mean_difference": 0.235, "mean_absolute_difference_as_percent_of_the_mean_size": 109.3, "mean_absolute_difference_in_changes_between_members_as_percent_of_their_mean_size": null}, "r²SCAN+rVV10 against HSE06": {"on_each_member's_sign": {"agree": 0, "disagree": 0, "too_close_to_tell": 2}, "on_each_pair's_order": {"agree": 0, "disagree": 0, "too_close_to_tell": 1}, "mean_difference": 0.185, "mean_absolute_difference_as_percent_of_the_mean_size": 86.0, "mean_absolute_difference_in_changes_between_members_as_percent_of_their_mean_size": null}, "RPBE against HSE06": {"on_each_member's_sign": {"agree": 0, "disagree": 2}, "on_each_pair's_order": {"agree": 0, "disagree": 0, "too_close_to_tell": 1}, "mean_difference": 0.395, "mean_absolute_difference_as_percent_of_the_mean_size": 183.7, "mean_absolute_difference_in_changes_between_members_as_percent_of_their_mean_size": null}}}]}